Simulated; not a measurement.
{"formula": "MgTiSiO5", "space_group": "Cc", "property": "lattice thermal conductivity", "of": {"temperature_K": 600}, "method": {"name": "the phonons' Boltzmann equation with three-phonon, four-phonon and isotope scattering, and wave-like tunnelling between branches, on forces from r²SCAN", "program": "The DFT code, phono3py 4.13 and FourPhonon 1.3, with our own scripts for the force constants", "known_error": "In our test of r²SCAN near 300 K on 7 crystals with such strongly damped phonons, it was typically a factor of 1.4 from the measured value, and mostly too low."}, "notes": ["The crystal is taken as perfectly ordered, and any mixing of its elements on one kind of site, as in a solid solution, would usually lower the conductivity, and greatly if their masses differ widely.", "The conductivity is a mean over directions, for the perfect lattice as it is at 0 K, whether or not that survives to this temperature.", "The force constants were fitted to the forces in 142 randomly displaced supercells, with Born charges found by perturbation theory with r²SCAN.", "The strongest bonds set the cubic forces' share, which says little of a loosely held atom.", "The carriers' medians are weighted by the heat that each mode carries, and that of the free path needn't be the product of the other two. These medians follow whichever modes still carry the heat, so more scattering can raise them.", "Branches are counted from the lowest at each wavevector.", "The phonons' mesh has 490 wavevectors, and a listed mode's share of the heat is that of all its equivalent wavevectors together. The modes nearest Γ also stand for the longer waves that the mesh misses, so their shares, and those of the lowest frequencies, depend on the mesh. The four-phonon rates are sampled at random, so the lifetime and share of a mode that is scattered mostly that way can be far off.", "Tunnelling between branches is in the conductivity, and is left out of the shares of the heat and of the medians.", "An element's sites are numbered in the order in which the structure lists them.", "Wavevectors q are in the reciprocal axes of the conventional cell.", "The remaining notes are on the crystal's structure and ground state.", "In a wide-gap oxide of Ti, V, Nb, Ta, Mo or W, the gap in r²SCAN is typically 0 to 15% below the measured edge of absorption, by our tests."], "caution": "Some of these results are doubtful; see the notes after them.", "values": {"conductivity_W_per_m_K": 2.8, "conductivity_by_axis_W_per_m_K": {"a": 2.5, "b": 3.1, "c": 2.7}, "principal_conductivities_W_per_m_K": [2.4, 2.8, 3.1], "isotopically_pure_conductivity_W_per_m_K": 2.8, "conductivity_in_100_nm_grains_W_per_m_K": 2.6, "conductivity_by_axis_within_one_100_nm_grain_W_per_m_K": {"a": 2.3, "b": 2.9, "c": 2.5}, "frequency_below_which_heat_is_carried_in_100_nm_grains_cm-1": {"50%": 101, "90%": 473}, "percent_of_heat_by_the_lowest_three_branches_in_100_nm_grains": 59, "lattice_thermal_diffusivity_mm2_per_s": 0.84, "isochoric_heat_capacity_MJ_per_m3_K": 3.31, "heat_carriers": {"median_free_path_nm": 5.3, "median_speed_km_per_s": 3.8, "median_lifetime_ps": 1.2, "percent_of_heat_capacity_that_carries_half_the_heat": 0.72}, "frequency_below_which_heat_is_carried_cm-1": {"50%": 85, "90%": 419}, "percent_of_heat_by_frequency_cm-1": {"0 to 100": 56, "100 to 200": 22, "200 to 300": 7, "300 to 400": 5, "400 to 500": 2, "500 to 600": 2, "600 to 700": 3, "over 700": 3}, "percent_of_heat_by_branch": {"1": 26, "2": 26, "3": 12, "4": 5, "5": 2, "6": 2, "7 to 48": 26}, "modes_that_carry_the_most_heat": [{"branch": 1, "at": "q = (0, 1/5, 0)", "equivalent_wavevectors": 2, "frequency_cm-1": 37, "speed_km_per_s": 4.3, "lifetime_ps": 13, "percent_of_heat": 3.4}, {"branch": 1, "at": "q = (0, 0, 1/7)", "equivalent_wavevectors": 2, "frequency_cm-1": 33, "speed_km_per_s": 4.3, "lifetime_ps": 17, "percent_of_heat": 3.4}, {"branch": 2, "at": "q = (0, 0, 1/7)", "equivalent_wavevectors": 2, "frequency_cm-1": 41, "speed_km_per_s": 6.0, "lifetime_ps": 8.2, "percent_of_heat": 3.1}, {"branch": 2, "at": "q = (1/7, 0, 0)", "equivalent_wavevectors": 2, "frequency_cm-1": 37, "speed_km_per_s": 4.6, "lifetime_ps": 10, "percent_of_heat": 2.5}, {"branch": 2, "at": "q = (0, 1/5, 0)", "equivalent_wavevectors": 2, "frequency_cm-1": 41, "speed_km_per_s": 4.9, "lifetime_ps": 7.4, "percent_of_heat": 2.4}, {"branch": 2, "at": "q = (1/7, 0, −1/7)", "equivalent_wavevectors": 2, "frequency_cm-1": 38, "speed_km_per_s": 6.5, "lifetime_ps": 4.5, "percent_of_heat": 2.1}, {"branch": 3, "at": "q = (1/7, 0, 0)", "equivalent_wavevectors": 2, "frequency_cm-1": 66, "speed_km_per_s": 8.2, "lifetime_ps": 2.7, "percent_of_heat": 2.0}, {"branch": 1, "at": "q = (0, 1/5, 1/7)", "equivalent_wavevectors": 4, "frequency_cm-1": 50, "speed_km_per_s": 4.4, "lifetime_ps": 4.9, "percent_of_heat": 2.0}], "heat_capacity_weighted_anharmonic_linewidth_percent_of_frequency": 7.3, "cubic_forces_at_classical_thermal_displacements_percent_of_harmonic": 19, "four_phonon_percent_of_heat_carrying_phonons_scattering": 16, "tunnelling_percent_of_conductivity": 47}, "structure": {"cell": {"a": 6.817, "b": 8.139, "c": 7.076, "beta": 115.12}, "sites": [["Mg", "4a", 0, 0.1771, 0], ["Ti", "4a", 0.0668, 0.5108, 0.3018], ["Si", "4a", 0.0835, 0.1583, 0.5641], ["O", "4a", 0.0221, 0.2549, 0.7336], ["O", "4a", 0.0647, 0.4149, 0.0656], ["O", "4a", 0.1728, 0.2883, 0.4447], ["O", "4a", 0.2486, 0.0078, 0.681], ["O", "4a", 0.3795, 0.447, 0.901]], "relaxed_in": "r²SCAN", "starting_structure": "a calculated one from the Alexandria database"}, "ground_state": {"method": "r²SCAN", "program": "dft", "energy_above_hull_meV_per_atom": 62, "magnetic_order": "none"}, "notes_on_the_results": {"notes": ["The direction of the lowest principal value lies 13° from a.", "The conductivity would be 11% higher without four-phonon scattering, and 1% lower in the relaxation-time approximation.", "Our own correction for the longest sound waves, which phono3py's mesh samples poorly, gives 8% of the conductivity.", "The grains' walls are taken to scatter every phonon. The conductivity in grains includes 1.3 W/(m K) of tunnelling, which was calculated again with the walls' scattering added to the modes' widths. The values by axis within one grain include tunnelling.", "Tunnelling isn't calculated again for the mean values without four-phonon scattering and with one isotope of each element, but is held at 1.3 W/(m K).", "By the fitted force constants, the lowest optical mode at Γ is 86 cm⁻¹, with 81% of its kinetic energy on O (35% on O1 and 30% on O4); and the lowest mode of the waves that double the cell, at q = (1/2, 1/2, 1/2), is 75 cm⁻¹, with 62% of its kinetic energy on O (23% on O4 and 21% on O1), 17% on Mg and 15% on Ti. A mode can be low because its atoms are heavy, so these shares needn't show which atom is held most loosely.", "At 600 K its phonons are strongly damped. Heat then also shifts their frequencies, which is left out, and can change the value by a third or more.", "A separate calculation of its harmonic spectrum, by frozen waves, found no imaginary mode at its own wavevectors.", "The remaining notes are on the crystal's structure and ground state.", "The crystal's relaxation moved far from the starting structure."]}, "run_times": {"this_property": ["Drawing of randomly displaced supercells: 4 s on 4 vCPUs (AMD EPYC).", "r²SCAN single point, 114 runs: from 5 s (80 atoms, 4 k-points) to 20 s (80 atoms, 2×2×2 k-mesh) on 16 vCPUs, summing to 18 min.", "r²SCAN single point, 32 runs: from 12 s (48 atoms, 4 k-points) to 28 s (48 atoms, 9 k-points) on 4 vCPUs (AMD EPYC), summing to 11 min.", "r²SCAN DFPT permittivity and Born charges with their ground state (16 atoms, 63 k-points, further k-points of its own for the field's response): 20 s on 16 vCPUs (AMD EPYC).", "phono3py and FourPhonon, phonon Boltzmann transport with three-phonon scattering and randomly sampled four-phonon processes, after a fit of force constants to given forces (16 atoms, 490 three-phonon q-points): 11 min on 16 vCPUs (AMD EPYC).", "Together these used 8.4 vCPU-hours."]}}